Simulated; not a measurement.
{"formula": "YIrIn4", "space_group": "Pmma", "property": "orbital make-up of the electronic states", "method": {"name": "r²SCAN, with Löwdin's projections of the states", "program": "our DFT code", "known_error": "In our tests on 61 crystals, our DFT code and VASP agreed within 0.05 eV on a centre and 1 point on a share nine times in ten, but another choice of orbitals often changes a share by 10 to 60% of itself, and typically moves a centre by 0.1 eV, or by 0.3 for an early metal's d and 0.7 for a metal's p."}, "notes": ["Our DFT code projects the states on free atoms' orbitals, made orthogonal by Löwdin's method, and our own script averages over energy, so counts and shares are approximate.", "A shell's centre is the mean energy of the middle 80% of its filled states, over all its element's atoms, and its marks are the means around their 10% and 90% points. Its count includes its share of the bonds, so a formally empty shell has one too.", "Energies are from the Fermi level, and states are counted down to −12 eV, or −17 for Y 4d, In 5s and In 5p. A shell may have gaps between its marks, so its centre is a mean and needn't be a level. Weight in a distant band can pull a mark far out, and the centre too.", "Densities of states are of both spins, and are converged to about 5%, except beside narrow peaks and in dips. Those at the Fermi level are averaged over about 0.1 eV, so beside a steep edge they take in its tail.", "The rest of the states lies in shells that aren't named, such as most elements' outer s, or in no orbital, as between the atoms. Most metals' empty p shells aren't projected on, so their neighbours' counts and shares take in part of that weight.", "The d shell of Y is wide enough to take in part of the neighbours' states, so its weight in the filled states and at the Fermi level can be too high.", "These states are calculated without spin–orbit coupling, which would split In 5p and Ir 5d."], "values": {"filled_shells": {"Y 4d": {"electrons_per_atom": 2.0, "centre_eV": -2.78, "lower_mark_eV": -6.5, "upper_mark_eV": -0.7}, "Ir 5d": {"electrons_per_atom": 8.1, "centre_eV": -3.31, "lower_mark_eV": -5.0, "upper_mark_eV": -1.8}, "In 5s": {"electrons_per_atom": 1.0, "centre_eV": -6.58, "lower_mark_eV": -9.7, "upper_mark_eV": -3.0}, "In 5p": {"electrons_per_atom": 2.1, "centre_eV": -3.98, "lower_mark_eV": -8.3, "upper_mark_eV": -1.2}}, "states_at_the_fermi_level_per_eV_per_atom": 0.31, "mean_states_per_eV_per_atom_in_ranges_from_the_fermi_level": {"−1.5 to 0 eV": 0.28, "−0.3 to 0 eV": 0.14, "0 to 0.3 eV": 0.61, "0 to 1.5 eV": 0.64}, "shares_at_the_fermi_level_percent": {"Y 4d": 32, "In 5p": 28, "Ir 5d": 17, "In 5s": 14, "the rest": 9}, "states_at_the_fermi_level_per_eV_per_atom_of_its_element": {"Y 4d": 0.59, "Ir 5d": 0.32, "In 5s": 0.068, "In 5p": 0.13}}, "structure": {"cell": {"a": 8.537, "b": 4.331, "c": 7.34}, "sites": [["Y", "2e", 0.25, 0, 0.3962], ["Ir", "2e", 0.25, 0, 0.7928], ["In", "2a", 0, 0, 0], ["In", "2f", 0.25, 0.5, 0.0651], ["In", "4j", 0.0634, 0.5, 0.6816]], "relaxed_in": "r²SCAN", "starting_structure": "a calculated one from the Alexandria database"}, "ground_state": {"method": "r²SCAN", "program": "our DFT code", "energy_above_hull_meV_per_atom": 72, "magnetic_order": "none"}, "notes_on_the_results": {"notes": ["Within 1.5 eV of the Fermi level the density of states, per eV and atom and averaged over about 0.1 eV, is highest (0.74) at +0.35 eV. Within 1.5 eV of the Fermi level it is lowest (0.13) at −0.20 eV."]}, "run_times": {"this_property": ["Our DFT code, r²SCAN single point with density of states (12 atoms, 160 k-points, 1,080-point k-mesh for the density of states): 41 s on 16 vCPUs (Intel Xeon)."]}}